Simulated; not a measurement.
{"formula": "NbPt", "space_group": "P4/mmm", "property": "relaxed structure and formation energy", "method": {"name": "r²SCAN", "program": "dft", "known_error": "On alloys and other crystals with few anions or none in our tests, it missed measured formation enthalpies by 0.05 eV per atom and volumes by 1.5% on average. Its competing phases and elements may have used any of our builds. Put on one zero, their energies agreed within 0.13 meV per atom in nine of ten, but about one magnetic run in fifty ended in another state."}, "notes": ["A learned potential took the relaxation's first steps, and DFT finished it. No distortion of lower symmetry was looked for, except any that an order of spins or orbitals brings, so the crystal may be unstable against one.", "The values with spin–orbit coupling rest on a further run, with no atom moved. All the others leave it out.", "The hull is built from a list of measured and predicted phases of these elements, in the same method. Most of those were relaxed by a learned potential and then loosely by DFT, which in a few left the potential's cell as it was.", "In our tests the cohesive energies of 22 transition metals missed by 0.4 eV per atom on average, and a compound carries its elements' errors in proportion.", "The states at the Fermi level are averaged over about 0.1 eV.", "The formation energy is relative to bcc Nb and fcc Pt."], "structure": {"cell": {"a": 2.803, "c": 4.112}, "sites": [["Nb", "1a", 0, 0, 0], ["Pt", "1d", 0.5, 0.5, 0.5]], "relaxed_in": "r²SCAN", "before_relaxation": {"source": "a calculated one from the Alexandria database", "space_group": "P4/mmm", "cell": {"a": 2.831, "c": 4.12}, "sites": [["Nb", "1a", 0, 0, 0], ["Pt", "1d", 0.5, 0.5, 0.5]]}}, "values": {"formation_energy_eV_per_atom": -0.71, "energy_above_hull_meV_per_atom": 0, "cohesive_energy_eV_per_atom": 6.77, "band_gap_eV": 0.0, "states_at_fermi_level_per_eV_per_atom": 0.56, "unenhanced_sommerfeld_coefficient_mJ_per_K2_per_mol_of_atoms": 1.32, "density_g_per_cm3": 14.8, "volume_Å3_per_atom": 16.15, "magnetic_order": "none", "formation_energy_with_spin_orbit_eV_per_atom": -0.705, "band_gap_with_spin_orbit_eV": 0.0, "states_at_fermi_level_with_spin_orbit_per_eV_per_atom": 0.55, "dimensions_of_bonding": 3, "is_polar": false, "nearest_neighbours_Å": {"Nb–Nb": 2.8, "Pt–Pt": 2.8}, "neighbours": {"Nb": "4 Nb at 2.80 Å and 8 Pt at 2.86 Å [cuboctahedron]", "Pt": "4 Pt at 2.80 Å and 8 Nb at 2.86 Å [cuboctahedron]"}, "lowest_mixture_of_other_formulas": [{"formula": "Nb2Pt3", "space_group": "Immm", "share_of_atoms": 0.625, "formation_energy_eV_per_atom": -0.724, "structure_is_from": "Alexandria"}, {"formula": "Nb2Pt", "space_group": "P4_2/mnm", "share_of_atoms": 0.375, "formation_energy_eV_per_atom": -0.536, "structure_is_from": "the Materials Project"}], "energy_above_that_mixture_meV_per_atom": -56}, "measured": ["Measured on PtNb (phase not stated): band gap 0 eV (a metal, no gap)."], "notes_on_the_results": {"notes": ["Another structure of this formula, one from the Materials Project in space group Pmma, lies 18 meV per atom above the crystal.", "The relaxed crystal is itself among the listed phases, one built by analogy with a form of VPt.", "No lower state came from starting with parallel or opposed spins."]}, "run_times": {"relaxation_and_ground_state": ["The learned potential PET-MAD, first guess at the structure, which DFT may not use (2 atoms): 15 s on 4 vCPUs (AMD EPYC).", "r²SCAN single point, 10 runs: from 7 s (2 atoms, 256 k-points, spin-polarised) to 13 s (4 atoms, 864 k-points, spin-polarised, light settings) on 4 vCPUs (Intel Xeon), summing to 97 s.", "r²SCAN relaxation, 2 runs (2 atoms, 5 steps): 16 s (2,592 k-points) and 35 s (6,358 k-points) on 4 vCPUs (Intel Xeon).", "r²SCAN single point with band energies (2 atoms, 1,372 k-points, bands at 558 k-points): 10 s on 4 vCPUs (Intel Xeon).", "r²SCAN single point with density of states (2 atoms, 4,000 k-points): 14 s on 4 vCPUs (Intel Xeon).", "r²SCAN+SOC single point with density of states (2 atoms, 4,000 k-points): 7 s on 16 vCPUs (Intel Xeon).", "Together these used 14 vCPU-minutes."]}}